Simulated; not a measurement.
{"formula": "CrNb4C2S4", "space_group": "P2/m", "property": "orbital make-up of the electronic states", "method": {"name": "r²SCAN, with Löwdin's projections of the states", "program": "our DFT code", "known_error": "In our tests on 61 crystals, our DFT code and VASP agreed within 0.05 eV on a centre and 1 point on a share nine times in ten, but another choice of orbitals often changes a share by 10 to 60% of itself, and typically moves a centre by 0.1 eV, or by 0.3 for an early metal's d and 0.7 for a metal's p."}, "notes": ["Our DFT code projects the states on free atoms' orbitals, made orthogonal by Löwdin's method, and our own script averages over energy, so counts and shares are approximate.", "A shell's centre is the mean energy of the middle 80% of its filled states, over all its element's atoms, and its marks are the means around their 10% and 90% points. Its count includes its share of the bonds, so a formally empty shell has one too.", "Energies are from the Fermi level, and states are counted down to −17 eV. A shell may have gaps between its marks, so its centre is a mean and needn't be a level. Weight in a distant band can pull a mark far out, and the centre too.", "Densities of states are of both spins, and are converged to about 5%, except beside narrow peaks and in dips. Those at the Fermi level are averaged over about 0.1 eV, so beside a steep edge they take in its tail.", "The rest of the states lies in shells that aren't named, such as most elements' outer s, or in no orbital, as between the atoms. Most metals' empty p shells aren't projected on, so their neighbours' counts and shares take in part of that weight.", "The remaining notes are on the crystal's structure and ground state.", "r²SCAN can give a metal moments that are too large, or that the real one lacks, and can choose the wrong order."], "structure": {"cell": {"a": 5.77, "b": 3.336, "c": 8.788, "beta": 102.08}, "sites": [["Cr", "1a", 0, 0, 0], ["Nb", "2m", 0.1188, 0, 0.371], ["Nb", "2n", 0.3688, 0.5, 0.6311], ["C", "1f", 0, 0.5, 0.5], ["C", "1g", 0.5, 0, 0.5], ["S", "2m", 0.2717, 0, 0.826], ["S", "2n", 0.2305, 0.5, 0.171]], "relaxed_in": "r²SCAN", "starting_structure": "a calculated one from the Materials Project"}, "values": {"filled_shells": {"Cr 3d": {"electrons_per_atom": 4.8, "centre_eV": -3.03, "lower_mark_eV": -6.4, "upper_mark_eV": -1.0}, "Nb 4d": {"electrons_per_atom": 4.0, "centre_eV": null, "lower_mark_eV": null, "upper_mark_eV": -0.9}, "C 2p": {"electrons_per_atom": 3.2, "centre_eV": -4.72, "lower_mark_eV": -6.4, "upper_mark_eV": -2.9}, "S 3p": {"electrons_per_atom": 4.6, "centre_eV": -4.55, "lower_mark_eV": -6.6, "upper_mark_eV": -2.2}}, "states_at_the_fermi_level_per_eV_per_atom": 0.37, "mean_states_per_eV_per_atom_in_ranges_from_the_fermi_level": {"−1.5 to 0 eV": 0.29, "−0.3 to 0 eV": 0.35, "0 to 0.3 eV": 0.4, "0 to 1.5 eV": 0.49}, "shares_at_the_fermi_level_percent": {"Nb 4d": 53, "Cr 3d": 22, "S 3p": 15, "C 2p": 4, "the rest": 6}, "states_at_the_fermi_level_per_eV_per_atom_of_its_element": {"Cr 3d": 0.9, "Nb 4d": 0.54, "C 2p": 0.075, "S 3p": 0.16}}, "ground_state": {"method": "r²SCAN", "program": "our DFT code", "energy_above_hull_meV_per_atom": 15, "magnetic_order": "antiferromagnetic"}, "notes_on_the_results": {"notes": ["Part of Nb 4d lies far down, among the s bands, which pull its lower mark down to −9.7 eV, and can pull its centre too, which comes out at −4.09 eV, so neither is given as a value.", "Within 1.5 eV of the Fermi level the density of states, per eV and atom and averaged over about 0.1 eV, is highest (0.91) at the upper end of that range. Within 1.5 eV of the Fermi level it is lowest (0.23) at −0.45 eV."]}, "run_times": {"this_property": ["Our DFT code, r²SCAN single point with density of states (22 atoms, 168 k-points, 960-point k-mesh for the density of states, spin-polarised): 2.5 min on 16 vCPUs (Intel Xeon)."]}}